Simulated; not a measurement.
{"formula": "Co2RhSn3", "space_group": "Cmmm", "property": "Mössbauer parameters", "of": {"nucleus": "119Sn"}, "method": {"name": "r²SCAN", "program": "our DFT code", "known_error": "In our tests its isomer shifts missed 27 measured ones by 0.12 mm/s on average, and its splittings were typically a quarter off, and too large for tin(II)."}, "notes": ["The parameters are for atoms at rest. Velocities are for the γ ray of 23.87 keV. The splitting has the sign of eQVzz, for the excited level's tabulated quadrupole moment Q of −132 mb (Stone, IAEA, INDC(NDS)-0833, 2021). A site's number counts its element's sites in the structure's order.", "The hyperfine field rests on the calculated magnetic order, leaves out its orbital and dipolar parts, and isn't given as a value. At Sb in Pd₂MnSb it was 15% too large (Phys. Rev. C 13, OSTI 7362589).", "The isomer shift is against CaSnO₃ or SnO₂, from the density at the nucleus by a straight line that is fitted to the measured shifts of 27 sites. How well it ranks similar crystals hasn't been tested.", "Spin–orbit coupling is left out, which can move the gradients at and beside Sn. In our tests it moved some heavy elements' by next to nothing, and Bi's in Bi₂Se₃ by over half.", "The gradients are those of the magnetic state, whose order, uneven filling of the orbitals or slight distortion can give a site a gradient or an asymmetry that the structure's symmetry forbids.", "A range runs over a site's atoms, which the magnetic state makes differ.", "The remaining notes are on the crystal's structure and ground state.", "r²SCAN puts the magnetic metals Cr, Fe and Co too low in energy beside many of their compounds, so one that has been made can seem unstable, most of all where that element is among its competing phases. r²SCAN puts grey tin, the reference for Sn, about 0.1 eV per atom too far below white tin, the metal (against the real difference in Mehl et al., arXiv:2010.07168). So a metal's formation energy can be about 0.1 eV too high for each Sn atom, as our fit to measured intermetallics also finds, with a wide scatter. That changes its energy above the hull only where elemental Sn is a competing phase.", "r²SCAN can give a metal moments that are too large, or that the real one lacks, and can choose the wrong order."], "caution": "The crystal's structure or ground state is in some doubt; see the notes after the results.", "values": {"sites": {"Sn1": {"isomer_shift_mm_per_s": {"from": 1.99, "to": 2.03}, "quadrupole_splitting_mm_per_s": {"from": -3.91, "to": -3.72}, "Vzz_1e21_V_per_m2": {"from": 44.7, "to": 47.1}, "asymmetry": {"from": 0.02, "to": 0.16}, "Vzz_axis": "along c", "contact_hyperfine_field_T": null}, "Sn2": {"isomer_shift_mm_per_s": 1.65, "quadrupole_splitting_mm_per_s": 1.58, "Vzz_1e21_V_per_m2": -18.7, "asymmetry": {"from": 0.27, "to": 0.4}, "Vzz_axis": "along c", "contact_hyperfine_field_T": null}}, "mean_isomer_shift_mm_per_s": 1.77}, "structure": {"cell": {"a": 5.3, "b": 9.464, "c": 4.314}, "sites": [["Co", "4e", 0.25, 0.25, 0], ["Rh", "2a", 0, 0, 0], ["Sn", "2b", 0.5, 0, 0], ["Sn", "4j", 0, 0.1718, 0.5]], "relaxed_in": "r²SCAN", "starting_structure": "a calculated one, made by putting other elements into a structure from the Materials Project or the Crystallography Open Database and relaxing it with the learned potential PET-OMat"}, "ground_state": {"method": "r²SCAN", "program": "our DFT code", "energy_above_hull_meV_per_atom": 87, "magnetic_order": "antiferromagnetic"}, "repeats": [{"of": "a Mössbauer calculation", "report": ["Where the record gives no value, any figure that this repeat has for it isn't a value either.", "Mössbauer parameters of ¹¹⁹Sn, by VASP in r²SCAN, for the crystal at rest. Every atom is held where it was in our DFT code's calculation of the quadrupole splitting.", "Sn1: quadrupole splitting −3.73 to −3.54 mm/s, from Vzz = +42.5 to +44.9 along c and η = 0.02 to 0.16.", "Sn2: quadrupole splitting +1.51 mm/s, from Vzz = −17.8 along c and η = 0.28 to 0.42.", "Vzz is in 10²¹ V/m², and the splitting is for Q = −132 mb.", "Spin–orbit coupling is left out, which can move the gradients at and beside Sn.", "By ABINIT in r²SCAN, with every atom held where it was in our DFT code's calculation, the isomer shift of ¹¹⁹Sn is +1.99 to +2.02 mm/s at Sn1 and +1.66 mm/s at Sn2, with a mean of +1.77. ABINIT freezes the core electrons, so it has a straight-line calibration of its own, which misses 27 measured sites by 0.12 mm/s on average.", "ABINIT's shift is for our DFT code's structure, and comes from a line of its own, fitted to nearly the same measured crystals. The number of sites follows from the structure, which the repeat holds, so it isn't checked."]}], "notes_on_the_results": {"notes": ["At Sn1 the calculation gives a contact hyperfine field of size 0.0 to 11.6 T.", "At Sn2 the calculation gives a contact hyperfine field of zero.", "By Löwdin's projections, Sn1's valence shell holds 1.54 s and 2.59 p electrons, of which the p orbital along the axis of Vzz holds 0.54 electrons, and the two across it 1.03 each on average; Sn2's valence shell holds 1.40 s and 2.81 p electrons, of which the p orbital along the axis of Vzz holds 1.08 electrons, and the two across it 0.86 each on average. These counts move charge from anions to cations, so they compare only between sites with like neighbours, and to about 0.03 electron. In our tests such counts followed large changes of a gradient, but not always those of about 10%. In a few test crystals an s electron was worth about +3.6 mm/s of shift, and a p electron −0.4.", "The remaining notes are on the crystal's structure and ground state.", "In its magnetic order, a distortion shifts atoms by up to 0.02 Å, which is averaged out in the structure that is given."]}, "run_times": {"this_property": ["Our DFT code, r²SCAN single point with electric field gradients, 2 runs (24 atoms, spin-polarised): 9.7 min (448 k-points) and 14 min (224 k-points) on 16 vCPUs (Intel Xeon).", "Our DFT code, r²SCAN single point with electric field gradients (24 atoms, 448 k-points, spin-polarised): 37 min on 32 vCPUs (Intel Xeon).", "Our DFT code, r²SCAN single point, 2 runs (24 atoms, 288 k-points, spin-polarised): 2.6 to 9.2 min each on 16 vCPUs (Intel Xeon).", "Together these used 29 vCPU-hours."]}}